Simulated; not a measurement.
{"formula": "Ni12Al3As", "space_group": "P4/mmm", "property": "altermagnetism and spin splitting", "method": {"name": "r²SCAN", "program": "dft", "known_error": "Its classing of a given order agreed with a second analysis for all 137 antiferromagnets in our tests, so it is as sure as the calculated order and structure."}, "caution": "The crystal's structure or ground state is in some doubt; see the notes after the results.", "values": {"is_altermagnet": false, "largest_spin_moment_within_a_sphere_μB": 0.37}, "structure": {"cell": {"a": 3.523, "c": 14.185}, "sites": [["Ni", "1a", 0, 0, 0], ["Ni", "1b", 0, 0, 0.5], ["Ni", "2g", 0, 0, 0.2501], ["Ni", "4i", 0, 0.5, 0.1243], ["Ni", "4i", 0, 0.5, 0.3741], ["Al", "1c", 0.5, 0.5, 0], ["Al", "2h", 0.5, 0.5, 0.2473], ["As", "1d", 0.5, 0.5, 0.5]], "relaxed_in": "r²SCAN", "starting_structure": "a calculated one from the Alexandria database"}, "ground_state": {"method": "r²SCAN", "program": "dft", "energy_above_hull_meV_per_atom": 13, "magnetic_order": "antiferromagnetic", "kind_of_order_is_decided_in_this_method": false}, "notes_on_the_results": {"notes": ["In the calculated order, spins are parallel out to 3.55 Å, and opposed in all of the Ni5–Ni5 pairs at 3.57 Å and in none of the Ni3–Ni5 pairs at 4.31 Å. An element's sites are numbered as they come in the structure. The real crystal's pattern can be another.", "It isn't an altermagnet, since a translation takes one spin's atoms to the other's, which makes the two spins' bands the same at every k-point. None of the orders that were searched is one.", "The remaining notes are on the crystal's structure and ground state.", "The magnetic order is undecided, since the lowest states are too close to rank with confidence. DFT often gives a metal weak moments that the real one lacks, so this one's may not be real."]}}